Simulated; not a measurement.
{"formula": "ZnNiCrO4", "space_group": "Imma", "property": "magnetic moments under pressure", "method": {"name": "r²SCAN+U (U = 2.4 eV on Ni and 1 eV on Cr), from cells of slightly less and more volume with the shape and atoms relaxed, at 0 K", "program": "dft", "known_error": "In our tests of r²SCAN on three strongly magnetic metals, the net moment's fall with pressure was within 12% of the measured one in two of them, but three times too small in YFe₂, and in 29 crystals whose d ln m/d ln V was 1 or more, another meta-GGA found no magnetic order in half, and typically differed by a factor of two in the rest."}, "notes": ["The remaining notes are on the crystal's structure and ground state.", "r²SCAN+U can choose the wrong magnetic order, or give one to a crystal that really has none."], "caution": "The crystal's structure or ground state is in some doubt; see the notes after the results.", "values": {"log_moment_slope_with_log_volume": 0.32, "hydrostatic_bulk_modulus_GPa": 192}, "structure": {"cell": {"a": 5.811, "b": 5.845, "c": 8.36}, "sites": [["Zn", "4e", 0, 0.25, 0.6308], ["Ni", "4c", 0.25, 0.25, 0.25], ["Cr", "4a", 0, 0, 0], ["O", "8h", 0, 0.022, 0.2314], ["O", "8i", 0.2249, 0.25, 0.0021]], "relaxed_in": "r²SCAN+U (U = 2.4 eV on Ni and 1 eV on Cr)", "starting_structure": "a calculated one from the Alexandria database"}, "ground_state": {"method": "r²SCAN+U", "program": "dft", "energy_above_hull_meV_per_atom": 10, "magnetic_order": "ferromagnetic"}, "notes_on_the_results": {"notes": ["With 2% less and more volume (steps of 0.02 in ln V), and the shape and atoms relaxed, in the same magnetic order, the pressure changes by +4.01 and −3.66 GPa, which is a bulk modulus of 192 GPa. Each 1% of volume changes a by 0.33%, b by 0.31% and c by 0.36%.", "The integral of the spin density's size, which is 0.64 μB per atom, changes by −0.65% when squeezed and by +0.65% when stretched, so d ln m/d ln V is 0.32. The net moment doesn't change.", "The remaining notes are on the crystal's structure and ground state.", "The crystal comes out as a metal with its U, which suits insulators: a U favours moments, and an order of charges or orbitals that would open a gap can be missed."]}, "run_times": {"this_property": ["r²SCAN+U relaxation in a fixed cell, 6 runs (14 atoms, 576 k-points, spin-polarised): from 16 s (2 steps) to 1.7 min (5 steps) on 16 vCPUs, summing to 5.6 min."]}}